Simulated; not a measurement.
{"formula": "Au5ZnIn", "space_group": "Cmcm", "property": "orbital make-up of the electronic states", "method": {"name": "r²SCAN, with Löwdin's projections of the states", "program": "our DFT code", "known_error": "In our tests on 61 crystals, our DFT code and VASP agreed within 0.05 eV on a centre and 1 point on a share nine times in ten, but another choice of orbitals often changes a share by 10 to 60% of itself, and typically moves a centre by 0.1 eV, or by 0.3 for an early metal's d and 0.7 for a metal's p."}, "notes": ["Our DFT code projects the states on free atoms' orbitals, made orthogonal by Löwdin's method, and our own script averages over energy, so counts and shares are approximate.", "A shell's centre is the mean energy of the middle 80% of its filled states, over all its element's atoms, and its marks are the means around their 10% and 90% points. Its count includes its share of the bonds, so a formally empty shell has one too.", "In our tests against measurement (in arXiv:1505.05245 and arXiv:2007.11150), r²SCAN put the d states of Zn and Cd 1.6 to 3.2 eV too high.", "Energies are from the Fermi level, and states are counted down to −12 eV, or −17 for Zn 3d, In 5s and In 5p. A shell may have gaps between its marks, so its centre is a mean and needn't be a level. Weight in a distant band can pull a mark far out, and the centre too.", "Densities of states are of both spins, and are converged to about 5%, except beside narrow peaks and in dips. Those at the Fermi level are averaged over about 0.1 eV, so beside a steep edge they take in its tail.", "These states are calculated without spin–orbit coupling, which would split Au 5d and In 5p."], "caution": "Some of these results are doubtful; see the notes after them.", "values": {"filled_shells": {"Au 5d": {"electrons_per_atom": 9.7, "centre_eV": -4.71, "lower_mark_eV": -6.5, "upper_mark_eV": -3.0}, "Zn 3d": {"electrons_per_atom": 10.0, "centre_eV": -7.77, "lower_mark_eV": -8.1, "upper_mark_eV": -6.5}, "In 5s": {"electrons_per_atom": 1.4, "centre_eV": -6.01, "lower_mark_eV": -9.0, "upper_mark_eV": -1.2}, "In 5p": {"electrons_per_atom": 2.5, "centre_eV": -4.03, "lower_mark_eV": -7.6, "upper_mark_eV": -0.6}}, "states_at_the_fermi_level_per_eV_per_atom": 0.25, "mean_states_per_eV_per_atom_in_ranges_from_the_fermi_level": {"−1.5 to 0 eV": 0.27, "−0.3 to 0 eV": 0.24, "0 to 0.3 eV": 0.26, "0 to 1.5 eV": 0.28}, "shares_at_the_fermi_level_percent": {"In 5p": 25, "Au 5d": 19, "In 5s": 6, "the rest": 49}, "states_at_the_fermi_level_per_eV_per_atom_of_its_element": {"Au 5d": 0.069, "Zn 3d": 0.005, "In 5s": 0.11, "In 5p": 0.44}}, "structure": {"cell": {"a": 7.346, "b": 6.535, "c": 10.578}, "sites": [["Au", "4c", 0, 0.073, 0.25], ["Au", "16h", 0.1972, 0.3665, 0.106], ["Zn", "4a", 0, 0, 0], ["In", "4c", 0, 0.6564, 0.25]], "relaxed_in": "r²SCAN", "starting_structure": "a calculated one from the Alexandria database"}, "ground_state": {"method": "r²SCAN", "program": "our DFT code", "energy_above_hull_meV_per_atom": 23, "magnetic_order": "none"}, "notes_on_the_results": {"notes": ["Within 1.5 eV of the Fermi level the density of states, per eV and atom and averaged over about 0.1 eV, is highest (0.34) at the lower end of that range. Within 1.5 eV of the Fermi level it is lowest (0.23) at +0.80 eV.", "The rest of the states lies in shells that aren't named, such as most elements' outer s, or in no orbital, as between the atoms. At the Fermi level it is so large that the named shells are a poor description. Most metals' empty p shells aren't projected on, so their neighbours' counts and shares take in part of that weight."]}, "run_times": {"this_property": ["Our DFT code, r²SCAN single point with density of states (14 atoms, 196 k-points, 1,372-point k-mesh for the density of states): 39 s on 16 vCPUs (AMD EPYC)."]}}